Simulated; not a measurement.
{"subject": "Segregation of B to the coincidence interface of Mo(110) with N-terminated WC-type TaN(0001)", "series": ["Guests at the coincidence interface of Mo(110) with N-terminated WC-type TaN(0001), in which the guest changes", "B at the interfaces of Mo (bcc), in which the other material or the faces that meet changes"], "method": "Plane-wave PAW r²SCAN, at a cutoff of 510 eV, with no spin–orbit coupling, zero-point energy or entropy. The periodic cell has 187 sites and one guest for every 1.05 nm² of the interface, 7.7 Å from its images. Its size is fixed, and its second interface, whose atoms are held, is 12.6 Å away across the Mo. The learned potential PET-MAD proposed forms at the interface from 106 starts. r²SCAN relaxed 9 of those forms, mostly the likeliest to be lowest. The perfect crystal, in a cell of 128 sites, was searched likewise. The starts had the guest both on sites and in holes, and an atom that it replaces goes to the perfect crystal. A guest beside a vacancy wasn't tried, and a large one may lie lower there. Nor was it tried on the sites of the TaN or inside that, where it may lie lower. Relaxations ran to 0.015 eV/Å, looser than the program's default, on 3 k-points with a Gaussian smearing of 0.25 eV. Each energy is a single point on 24 k-points, at a smearing of 0.15 eV, with a search for lower electronic states, extrapolated to no smearing. In those the program solves a few k-points and interpolates to the rest, which isn't its default, and the search's trials take a coarser mesh. The other cells' meshes are about as dense. The other methods are such single points on r²SCAN's lowest structures, scaled to their own volume of Mo: PBEsol (480 eV, lengths × 0.9932) and RPBE (480 eV, lengths × 1.008). Neighbours are an element's atoms up to 1.25 times as far as its nearest. A segregation energy is a form's energy less that of the guest's lowest form in the perfect crystal, so a negative one means that the interface binds it. Whether the guest would dissolve or precipitate isn't tested.", "known_errors": "In our tests on 6 cases at interfaces, twice the area moved the lowest segregation energy by 0.04 eV on average (8% of the mean size, and at most 0.11 eV), and the change in the work of separation by 0.07 eV on average (8% of the mean size, and at most 0.18 eV). Harder searches on other potentials found a form over 0.05 eV lower, in the bulk or at the interface, in none of 20 random cases, and on the faces in 4 of 20. None of those tests had a compound wire or SiO2. ", "lab_check": "Too few measurements could be compared to pass or fail our segregation energies at interfaces. Against the only one, a loosely measured enthalpy at Al's interface with Al₂O₃, r²SCAN bound the guest too weakly, by 57% of the measured size.", "clean_interface": {"method": "r²SCAN", "surface_cells_of_wire_and_partner": [15, 14], "angle_between_their_shortest_lattice_vectors_deg": 0.4, "wire_strain_percent": 0, "partner_principal_strains_percent": [1.4, -0.7], "wire_thickness_A": 12.6, "partner_thickness_A": 10.1, "wire_atoms_in_a_full_layer": 15, "wire_atoms_added_at_the_interface": -1, "wires_outer_layers": [{"atoms": 14, "spacing_from_the_partners_first_layer_A": 1.42}], "pairs_across_the_interface": {"Mo-N": {"shortest_A": 2.14, "within_2.7_A": {"pairs_per_nm2": 39.9, "mean_A": 2.22}}, "Mo-Ta": {"shortest_A": 2.81, "within_3.89_A": {"pairs_per_nm2": 13.3, "mean_A": 2.83}}}, "work_of_separation_J_m2": 5.68, "parted_face": "The faces keep the interface's own arrangement or number of atoms, so they aren't both perfect.", "work_of_adhesion_against_a_perfect_face_J_m2": 5.22, "work_of_parting_one_layer_within_the_wire_J_m2": 5.94, "found_by": "learned potentials' searches over translations and the number of the wire's atoms, with the lowest forms relaxed in r²SCAN. The orientation and termination were chosen, and the interface was kept sharp."}, "in_the_perfect_crystal": [{"form": "interstitial", "r²SCAN": {"nearest_site_of_the_clean_cell_A": 1.58, "guest_to_neighbours_A": {"Mo": [1.98, 1.98, 2.2, 2.2, 2.21, 2.21]}, "guest_Voronoi_volume_A3": 9.6, "largest_move_of_the_host_A": 0.41, "guest_Bader_charge_e": -1.09}}, {"form": "in place of Mo", "r²SCAN": {"site_without_the_guest": {"neighbours": "14 Mo at a mean 2.91 Å", "Voronoi_volume_A3": 15.6}, "guest_off_that_site_A": 0.5, "guest_to_neighbours_A": {"Mo": [2.45, 2.45, 2.45, 2.46, 2.62, 3.01, 3.02, 3.03, 3.03]}, "guest_Voronoi_volume_A3": 14.9, "largest_move_of_the_host_A": 0.05, "guest_Bader_charge_e": -0.77, "above_the_lowest_eV": 0.35}}], "at_the_interface": [{"form": "interstitial, 1.8 Å from the plane", "such_places_per_nm2": 0.95, "r²SCAN": {"nearest_site_of_the_clean_cell_A": 1.82, "guest_to_neighbours_A": {"Mo": [2.09, 2.09, 2.1, 2.11, 2.16, 2.19]}, "guest_Voronoi_volume_A3": 9.6, "largest_move_of_the_host_A": 0.28, "guest_Bader_charge_e": -1.17, "segregation_energy_eV": -1.99}}, {"form": "interstitial, 1.8 Å from the plane", "such_places_per_nm2": 0.95, "r²SCAN": {"nearest_site_of_the_clean_cell_A": 1.92, "guest_to_neighbours_A": {"Mo": [2.09, 2.1, 2.1, 2.11, 2.17, 2.19]}, "guest_Voronoi_volume_A3": 9.7, "largest_move_of_the_host_A": 0.19, "guest_Bader_charge_e": -1.16, "segregation_energy_eV": -1.99}}, {"form": "interstitial, 1.9 Å from the plane", "such_places_per_nm2": 0.95, "r²SCAN": {"nearest_site_of_the_clean_cell_A": 1.83, "guest_to_neighbours_A": {"Mo": [2.1, 2.1, 2.19, 2.24, 2.35, 2.43, 2.48], "N": [2.86, 3.27, 3.3]}, "guest_Voronoi_volume_A3": 10.5, "largest_move_of_the_host_A": 0.34, "guest_Bader_charge_e": -1.05, "segregation_energy_eV": -1.91}}, {"form": "interstitial, 1.8 Å from the plane", "such_places_per_nm2": 0.95, "r²SCAN": {"nearest_site_of_the_clean_cell_A": 1.89, "guest_to_neighbours_A": {"Mo": [2.08, 2.08, 2.13, 2.13, 2.19, 2.2]}, "guest_Voronoi_volume_A3": 9.8, "largest_move_of_the_host_A": 0.28, "guest_Bader_charge_e": -1.15, "segregation_energy_eV": -1.89}}, {"form": "interstitial, 1.9 Å from the plane", "such_places_per_nm2": 0.95, "r²SCAN": {"nearest_site_of_the_clean_cell_A": 1.76, "guest_to_neighbours_A": {"Mo": [2.09, 2.1, 2.21, 2.25, 2.4, 2.43, 2.44], "N": [2.85, 3.27, 3.29]}, "guest_Voronoi_volume_A3": 10.5, "largest_move_of_the_host_A": 0.37, "guest_Bader_charge_e": -1.03, "segregation_energy_eV": -1.86}}, {"form": "interstitial, 1.9 Å from the plane", "such_places_per_nm2": 0.95, "r²SCAN": {"nearest_site_of_the_clean_cell_A": 1.91, "guest_to_neighbours_A": {"Mo": [2.07, 2.09, 2.11, 2.13, 2.3, 2.3], "N": [2.68]}, "guest_Voronoi_volume_A3": 10.0, "largest_move_of_the_host_A": 0.22, "guest_Bader_charge_e": -1.04, "segregation_energy_eV": -1.66}}], "lowest_form": {"segregation_energy_eV": {"r²SCAN": -1.99, "PBEsol": -1.89, "RPBE": -1.81}, "agreement": "The methods agree on the sign. In r²SCAN, PBEsol and RPBE the interface binds the guest. They span 0.18 eV, or 9% of the largest."}, "cohesion": {"method": "The cell is parted between its two materials by 13 Å of vacuum, with a dipole correction, and relaxed. The change in the work of separation is the guest's energy on the faces less that in its lowest form at the interface (Rice and Wang's measure), so a positive one strengthens it and a negative one embrittles it. This is ideal brittle parting, with no plasticity, and it matters only as far as the guest gathers there. r²SCAN relaxed 11 of the potential's forms on the faces. The two materials stay joined at the cell's second interface.", "lab_check": "This sort missed its lab check, of the sign of a guest's effect on adhesion. With the guest in the lowest form that counted on either face, r²SCAN (in some cases r²SCAN+rVV10) had the right sign in 12 of 13 cases where it lowers a measured adhesion, and in 6 of 11 where it raises one (3 of 11 before we found values on oxides' faces unsound, and stopped counting them). With the guest kept on the wire's face those were 9 of 13 and 9 of 11. Most of the measurements are loose, and a bare face can be far more reactive than a real one.", "doubts": ["Some of these results are doubtful; see the notes after them."], "with_the_guest_on_the_face_of_the_wire": {"form": "added, 0.5 Å beneath the outermost plane of the face of Mo, though open to the vacuum", "r²SCAN": {"guest_to_neighbours_A": {"Mo": [2.3, 2.31, 2.34, 2.34, 2.43]}, "largest_move_of_the_host_A": 0.14, "guest_Bader_charge_e": -0.89, "change_in_work_function_eV": 0.03, "segregation_energy_eV": -2.75}, "change_in_work_of_separation_eV_per_guest": {"r²SCAN": -0.76, "PBEsol": -0.86, "RPBE": -0.61}, "at_this_coverage": {"r²SCAN": {"J_m2": -0.12, "percent_of_the_clean_work": -2.0}}, "agreement": "The methods agree on the sign. In r²SCAN, PBEsol and RPBE it lowers the work of this parting, which isn't the easiest. They span 0.25 eV, or 29% of the largest."}, "with_the_guest_on_the_face_of_the_other_material": {"form": "added, 0.4 Å beyond the outermost plane of the face of TaN", "r²SCAN": {"guest_to_neighbours_A": {"N": [1.48, 1.48, 1.48]}, "largest_move_of_the_host_A": 0.33, "guest_Bader_charge_e": 2.19, "change_in_work_function_eV": -0.16, "segregation_energy_eV": -3.41}, "change_in_work_of_separation_eV_per_guest": {"r²SCAN": -1.42, "PBEsol": -1.53, "RPBE": -1.1}, "at_this_coverage": {"r²SCAN": {"J_m2": -0.22, "percent_of_the_clean_work": -3.8}}, "agreement": "The methods agree on the sign. In r²SCAN, PBEsol and RPBE it lowers the work of separation of the interface. They span 0.43 eV, or 28% of the largest."}, "notes_on_the_results": {"doubts": ["Relaxed again without the guest, the host of the form on the Mo ends in another form, 1.37 eV below the clean parted cell in r²SCAN. The guest's energies there count from that host. If it takes that form only once the guest has gone, they're too high by as much.", "So its faces are metastable, and the value of a guest that disturbs them is unsure by up to about 1.5 eV."]}}, "structure": {"about": "The lowest form at the interface, relaxed in r²SCAN, in Å, from the guest outwards. The interface is normal to z.", "cell": [[0.0, 7.718, 0.0], [-13.643, 0.0, 0.0], [0.611, 1.803, 22.695]], "atoms": "B 0.00 0.00 0.00; Mo -1.28 1.03 -1.29; Mo 1.30 -1.21 1.11; Mo -0.23 -1.70 -1.22; Mo 0.14 1.81 1.08; Mo 1.61 0.83 -1.18; Mo -1.82 -0.56 1.07; N 1.49 0.50 2.53; N -0.48 -1.70 2.53; N -1.46 1.08 2.51; Mo 2.56 -1.73 -1.19; Mo 3.17 1.05 1.08; Mo 0.71 -0.34 -3.43; Mo -0.78 -3.27 1.09; Mo -2.94 -1.59 -1.17; Mo -2.75 2.17 1.08; Mo 0.70 3.43 -1.22; Mo -2.05 -0.32 -3.43; Mo -0.20 2.25 -3.43; Mo -3.88 1.04 -1.16; N 0.51 3.30 2.55; Ta 0.18 1.58 3.91; N 2.48 -2.30 2.56; Ta 1.15 -1.18 3.92; Mo -2.03 3.55 -1.18; Ta -1.77 -0.62 3.92; N -3.38 -1.21 2.52; Mo 2.17 3.82 1.10; Mo -1.14 -2.91 -3.44; Mo 4.36 0.98 -1.27; Mo 4.19 -1.81 1.08; Mo 1.62 -2.90 -3.43; Mo -4.66 -0.20 1.06; Mo -3.70 -2.88 1.08; Mo 2.53 2.25 -3.47; Mo 3.43 -0.31 -3.48; N 3.41 2.66 2.50; Mo 3.43 3.47 -1.21; N 4.39 -0.13 2.48; Ta 3.10 1.00 3.91; Mo -2.98 2.28 -3.44; N -2.41 3.80 2.51; Ta -2.75 2.12 3.92; Ta -0.80 -3.37 3.93; N -4.35 1.52 2.50; N 1.47 0.46 5.36; Mo 5.28 -1.53 -1.28; N -1.45 1.02 5.37; N -0.48 -1.73 5.38; Mo -1.11 0.95 -5.62; Ta 2.13 3.77 3.93; Mo -0.19 -1.62 -5.63; Mo -4.79 -0.27 -3.42; Mo -3.88 -2.86 -3.41; Ta 4.08 -1.78 3.91; Mo -5.67 -1.47 -1.17; Mo 1.63 0.99 -5.67; Mo 5.12 3.04 1.08; Mo -4.75 3.64 -1.16; Ta -4.69 -0.12 3.91; Ta -3.72 -2.86 3.92; Mo 6.07 0.24 1.07; Mo -5.63 2.50 1.06; Mo 4.34 -2.88 -3.48; N 0.49 3.22 5.38; N 2.45 -2.30 5.36; Mo 2.53 -1.56 -5.68; N -3.39 -1.20 5.36; Mo -2.96 -1.62 -5.61; N 5.39 -2.94 2.47; Mo 5.25 2.28 -3.47; Mo -6.58 1.12 -1.19; N -6.29 -0.74 2.48; N -5.32 -3.47 2.49; N 3.43 2.64 5.35; Mo -3.86 0.96 -5.63; N 4.40 -0.12 5.34; N -2.42 3.77 5.37; Ta 0.17 1.56 6.82; Ta 1.14 -1.20 6.81; Mo -5.69 2.30 -3.44; Mo 0.72 -4.18 -5.64; N -4.36 1.55 5.35; Mo 6.16 -0.28 -3.47; Ta -1.78 -0.64 6.83; Ta 5.06 3.17 3.90; N 6.38 2.01 2.47; Mo -6.59 -2.52 1.06; Ta 6.03 0.40 3.89; Mo 4.35 1.02 -5.70; Mo 6.17 3.67 -1.23; Mo -2.03 -4.19 -5.60; Ta -5.66 2.62 3.90; Ta 3.10 0.99 6.79; Ta -2.75 2.12 6.82; Mo 3.43 -4.13 -5.69; Mo 5.25 -1.56 -5.70; Mo 0.69 -0.29 -7.90; Mo -6.58 -2.85 -3.46; Ta -6.64 -2.35 3.89; Ta 2.12 3.75 6.80; Mo -2.03 -0.39 -7.82; Ta 4.07 -1.77 6.78; N 5.38 -2.88 5.33; Ta -0.80 4.32 6.83; Mo -0.21 2.27 -7.82; Mo -5.68 -1.58 -5.66; Ta -4.70 -0.10 6.79; Ta -3.72 -2.85 6.80; N -6.31 -0.68 5.34; N -5.34 -3.42 5.34; N 1.47 0.45 8.23; Mo -1.12 -2.92 -7.80; N -0.48 -1.74 8.27; N -1.46 1.02 8.28; Mo -4.78 -4.17 -5.65; N 6.35 2.08 5.33; Mo 1.61 -2.83 -7.94; Mo -2.95 2.16 -7.83; Mo 2.55 2.32 -7.93; Mo 3.46 -0.25 -7.95; Mo -6.59 1.00 -5.68; N 0.49 3.21 8.25; N 2.45 -2.31 8.21; N -3.41 -1.17 8.25; Ta 5.05 3.19 6.77; Ta 6.02 0.43 6.77; Mo -3.86 -3.00 -7.81; Mo -4.74 -0.40 -7.89; Ta -5.67 2.65 6.78; N 3.43 2.63 8.20; N 4.40 -0.12 8.20; Mo 6.15 -4.14 -5.69; N -2.44 3.78 8.26; N -4.38 1.57 8.23; Mo 4.37 -2.83 -7.95; Mo 5.28 2.30 -7.96; Ta 1.18 -1.20 9.70; Ta 0.19 1.56 9.73; Ta -1.79 -0.61 9.76; Mo -5.64 2.20 -7.92; Ta 7.00 -2.32 6.77; Mo 6.19 -0.30 -7.95; Mo -1.00 1.00 -10.03; Ta 3.13 0.98 9.67; N 5.38 -2.88 8.19; Mo -0.26 -1.58 -10.09; Mo 1.66 1.12 -10.05; Ta -2.79 2.16 9.72; N -6.33 -0.66 8.21; Mo 2.51 -1.44 -10.08; Mo -2.92 -1.94 -9.97; N 6.35 2.08 8.20; Ta 2.16 3.74 9.67; Ta 4.09 -1.79 9.64; Ta -0.80 4.32 9.74; Mo -6.56 -2.91 -7.93; N -5.36 4.31 8.22; Mo -3.64 0.60 -10.11; Ta -3.77 -2.80 9.68; Ta -4.75 -0.06 9.66; Mo 0.73 -4.09 -10.03; Mo -1.93 -4.33 -10.02; N 1.56 0.45 10.96; N -0.40 -1.75 11.02; Mo 4.43 1.17 -10.20; N -1.52 1.09 11.14; Ta 5.05 3.17 9.64; Ta 6.01 0.42 9.64; N 0.60 3.19 10.96; Mo 3.46 -3.93 -10.18; N 2.52 -2.32 10.94; Ta -5.71 2.67 9.65; Mo 5.36 -1.49 -10.20; N -3.53 -1.09 11.07; Mo -5.52 -1.79 -10.18; N 3.49 2.63 10.96; N 4.43 -0.18 11.02; Mo -4.57 -4.46 -10.15; N -2.56 3.88 11.08; N -4.47 1.63 11.06; Mo -6.39 0.86 -10.19; Ta 6.97 -2.31 9.65; N 5.38 -2.93 11.04; Mo 6.31 -4.18 -10.19; N -6.38 -0.67 11.06; N 6.33 2.06 11.05; N -5.42 4.33 11.07"}, "run_times": ["relaxations with the learned potential PET-MAD, which propose the guest's sites, 4 runs (128 to 187 atoms): 59 to 489 s each on 16 vCPUs (AMD EPYC).", "r²SCAN relaxation, 15 runs (128 to 188 atoms): 151 to 1,567 s each on 8 vCPUs (AMD EPYC, Intel Xeon).", "r²SCAN single point, with a search for lower electronic states, in the DFT code, 11 runs (128 to 188 atoms): 33 to 198 s each on one H200.", "PBEsol stresses of the perfect crystal, for its lattice, in the DFT code (1 atoms): 5 s on 16 vCPUs (AMD EPYC).", "PBEsol single point, with a search for lower electronic states, in the DFT code, 3 runs (129 to 187 atoms): 28 to 43 s each on one H200.", "PBEsol single point, with a search for lower electronic states, in the DFT code, 2 runs (128 to 188 atoms): 269 to 606 s each on 16 vCPUs (AMD EPYC).", "RPBE stresses of the perfect crystal, for its lattice, in the DFT code (1 atoms): 4 s on 16 vCPUs (AMD EPYC).", "RPBE single point, with a search for lower electronic states, in the DFT code, 4 runs (129 to 188 atoms): 17 to 50 s each on one H200.", "RPBE single point, with a search for lower electronic states, in the DFT code (128 atoms): 164 s on 16 vCPUs (AMD EPYC).", "r²SCAN relaxation, 2 runs (187 atoms): 19 to 22 s each on one H200.", "r²SCAN relaxation, 19 runs (187 to 188 atoms): 452 to 2,130 s each on 16 vCPUs (AMD EPYC, Intel Xeon).", "r²SCAN single point, with a search for lower electronic states, in the DFT code, 5 runs (187 to 188 atoms): 216 to 251 s each on one H100.", "PBEsol single point, with a search for lower electronic states, in the DFT code, 5 runs (187 to 188 atoms): 770 to 1,874 s each on 32 vCPUs (AMD EPYC 9755, Intel Xeon).", "RPBE single point, with a search for lower electronic states, in the DFT code, 5 runs (187 to 188 atoms): 831 to 2,603 s each on 32 vCPUs (AMD EPYC 9755, Intel Xeon)."]}